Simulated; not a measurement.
{"formula": "BaInP", "space_group": "Pnma", "property": "surface energy and work function", "of": {"face": "(1 0 1)", "termination": "BaP, with Ba at 1.58 Å beneath it as cut"}, "method": {"name": "r²SCAN+rVV10 on a slab", "program": "dft", "known_error": "In our r²SCAN tests, work functions were 0.2 eV too low on average and up to 0.7 (37 faces of 16 crystals), and five elements' mean surface energies within 21% of measurement; compounds' are untested."}, "notes": ["The surface stress is rough: in our test on one face of a metal, it went from 0.8 to 1.9 N/m with the mesh and the thickness.", "The cut breaks 13.2 Ba–P (3.19 to 3.34 Å) and 3.3 In–P (2.72 Å) bonds per nm², for the two new faces together.", "The slab is bare and stoichiometric. A learned potential (PET-OMat) chose its cut and starting positions, from which r²SCAN+rVV10 relaxed it. A reconstruction may have been missed, and no other thickness was tried."], "caution": "Some of these results are doubtful; see the notes after them.", "values": {"surface_energy_J_per_m2": 0.81, "work_function_eV": 2.78, "tensile_surface_stress_averaged_over_directions_N_per_m": 0.9, "outer_atoms_move_out_from_slab_middle_A": {"Ba": -0.1, "P": -0.05}}, "structure": {"cell": {"a": 7.649, "b": 5.006, "c": 9.375}, "sites": [["Ba", "4c", 0.1314, 0.25, 0.1604], ["In", "4c", 0.4916, 0.25, 0.9206], ["P", "4c", 0.1582, 0.25, 0.821]], "relaxed_in": "r²SCAN+rVV10", "starting_structure": "a calculated one from the Alexandria database", "slab": {"atoms": 24, "thickness_A": 11.9, "surface_cell": {"a": 5.01, "b": 12.1, "gamma": 90.0}}}, "ground_state": {"method": "r²SCAN+rVV10", "program": "dft", "energy_above_hull_meV_per_atom": 0, "magnetic_order": "none"}, "notes_on_the_results": {"notes": ["Relaxing moves Ba atoms by up to 2.5 Å, so the values are of a face that has rearranged, and may no longer end as it was cut.", "Another cut of this face gives 0.75 J/m²."]}, "run_times": {"this_property": ["The learned potential PET-OMat, first guess at the structure, which DFT may not use (12 atoms): 7 s on 4 vCPUs (AMD EPYC).", "The learned potential PET-OMat, screening and relaxations of candidate slabs, 3 runs (at most 112 atoms): from 40 s (1 face) to 4.4 min (13 faces) on 16 vCPUs (AMD EPYC), summing to 5.9 min.", "r²SCAN+rVV10 relaxation in a fixed cell, 4 runs (24 atoms, cell with vacuum): from 31 s (24 k-points, 5 steps) to 2.1 min (32 k-points, 6 steps) on 16 vCPUs (Intel Xeon), summing to 4.6 min.", "r²SCAN+rVV10 single point, 7 runs: from 12 s (12 atoms, 616 k-points) to 96 s (24 atoms, 66 k-points, cell with vacuum) on 16 vCPUs, summing to 5.0 min.", "Together these used 4.1 vCPU-hours.", "These runs were for 4 cuts of its faces together."]}}